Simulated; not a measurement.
{"formula": "GdY2N3", "space_group": "P-3m1", "property": "magnetic ordering temperature, exchange couplings and magnons", "method": {"name": "r²SCAN fit to collinear orders' energies, with a classical Monte Carlo", "program": "The DFT code and UppASD 6.0.2", "known_error": "Our tests had too few crystals with such spins to give its error."}, "notes": ["These values belong to the calculated collinear order, which may well not be the real one, and another order would have others.", "The couplings are from the energies of collinear orders, with the relaxed crystal held. 14 runs were made, in cells of up to 24 atoms. The k-meshes have 56 to 144 points.", "The model leaves out anisotropy, which can hold a collinear order against a small gain.", "The Curie–Weiss temperature is much rougher than an ordering temperature, and can have the wrong sign where couplings compete.", "A coupling's neighbours are the number of such pairs that an atom of its first site has, on average.", "With the same couplings, quantum spins S would have mean-field and Curie–Weiss temperatures (S + 1)/S times as large as these classical ones.", "The model leaves out the spins' dipolar energy, which matters where they order at a few kelvin.", "The remaining notes are on the crystal's structure and ground state.", "r²SCAN can choose the wrong magnetic order, or give one to a crystal that really has none."], "caution": "Some of these results are doubtful; see the notes after them.", "structure": {"cell": {"a": 3.48, "c": 8.529}, "sites": [["Gd", "1a", 0, 0, 0], ["Y", "2d", "1/3", "2/3", 0.3348], ["N", "1b", 0, 0, 0.5], ["N", "2d", "1/3", "2/3", 0.8305]], "relaxed_in": "r²SCAN", "starting_structure": "a calculated one from the Open Quantum Materials Database"}, "values": {"curie_temperature_K": null, "mean_field_temperature_K": null, "curie_weiss_temperature_K": 32, "model_keeps_the_order": false, "magnon_bandwidth_meV": null, "mean_spins_with_what_they_induce_μB": {"Gd": 7.0}, "chief_couplings": [{"pair": "Gd–Gd", "distance_Å": 3.48, "neighbours": 6, "J_meV": 1.37}, {"pair": "Gd–Gd", "distance_Å": 6.96, "neighbours": 6, "J_meV": 0.04}, {"pair": "Gd–Gd", "distance_Å": 8.53, "neighbours": 2, "J_meV": -0.05}]}, "ground_state": {"method": "r²SCAN", "program": "dft", "energy_above_hull_meV_per_atom": 3, "magnetic_order": "ferromagnetic", "kind_of_order_is_decided_in_this_method": false}, "notes_on_the_results": {"notes": ["They are fitted to E = −Σ J e·e over pairs of unit vectors, so a positive J favours parallel spins. There are 4 couplings, out to 8.5 Å, which take in those of longer bonds. Of the couplings, 1 is too small to tell from none, and taken as none. The fit misses the energies by 0.04 meV per spin, where those energies span 5.8 meV per spin. One of the orders lies 0.14 meV per spin below the calculated order.", "All of one atom's couplings add up to: Gd +8.36 meV.", "Cooled in UppASD, the model ends in another collinear order, 0.10 meV per spin below this order. That gain is 2.3% of the cooled state's energy. In that state the Gd–Gd pairs at 8.53 Å that are parallel in this order have a mean cosine of −1.00.", "In a classical Monte Carlo (UppASD) the cooled state orders at 20 K, against 33 K in mean field. Since that state isn't the collinear order that was calculated, neither of its temperatures is given as a value.", "The remaining notes are on the crystal's structure and ground state.", "The magnetic order is undecided, since the lowest states are too close to rank with confidence.", "The gap depends on the order: in r²SCAN and on the same k-points, another state, with opposed spins and no net moment, has a gap that is 0.27 eV wider.", "In r²SCAN, a gap as narrow as this crystal's is often half the real one, or less."]}, "run_times": {"this_property": ["r²SCAN single point, 10 runs (spin-polarised): from 7 s (24 atoms, 60 k-points) to 32 s (24 atoms, 56 k-points) on 16 vCPUs, summing to 3.0 min.", "r²SCAN single point, 4 runs (12 atoms, spin-polarised): from 15 s (144 k-points) to 29 s (120 k-points) on 4 vCPUs (Intel Xeon), summing to 96 s.", "UppASD, classical Heisenberg Monte Carlo temperature scan with the model's ground state (1 spin and 7 couplings per cell, supercells of some thousands of spins): 27 s on 16 vCPUs (Intel Xeon).", "Together these used 62 vCPU-minutes."]}}